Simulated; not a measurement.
{"material": "amorphous Hf₆₁La₃₁Zr₈ oxide", "nominal_atomic_percent": {"Hf": 21.44, "La": 10.9, "O": 64.85, "Zr": 2.81}, "how_its_cells_were_made": "The learned potential PET-MAD-S 1.6 cooled 6 melts of about 99 atoms (starting temperature 4200 to 4500 K) at 97 to 280 K/ps, with its pressure corrected to DFT's, to 45% of their starting temperature, and then to 300 K in a few ps. VASP, in r²SCAN+rVV10 without spin, then relaxed each glass's atoms and volume at 0 K. Springs kept the hot anions from pairing. So fast a quench leaves more disorder than a real glass has, and the composition may really crystallise or unmix.", "cells": 6, "density": {"method": "The volume that VASP's r²SCAN+rVV10 gave after the learned potential's quench.", "known_error": "It was 4% from the measured density (root mean square) in 45 oxide glasses and dense films.", "g_per_cm3": 8.02}, "thermal_conductivity": {"method": "Calculated by the harmonic theory of Allen and Feldman, in r²SCAN+rVV10 without spin, by our plane-wave PAW DFT code. That relaxed each cell's atoms again at its volume, to 0.003 eV/Å, and found its force constants by perturbation theory, at 500 eV and Γ. They were interpolated to 4×4×4 wavevectors, with the long-ranged forces of the Born charges. A mode's diffusivity sums its couplings to the others by the heat flux, and we gave that sum's delta function a Gaussian's standard deviation of 0.98 to 1.1 meV, which is four spacings of the lower half of the modes. The modes have Bose–Einstein statistics, and the structure is frozen at every temperature. Anharmonicity, the long free paths of sound waves, any electrons' heat and a film's interfaces are left out.", "known_error": "It usually reads low, and it failed its check on films. For about 55 bulk oxide glasses at room temperature, it gave a median 0.8 of the measured value, and 0.65 to 1.1 for eight in ten. About a quarter of those were measured as diffusivities, which we multiplied by our own heat capacities. For 19 oxide and nitride films the median was 0.8 too, but that range was 0.5 to 1.6, and it predicted the changes between one laboratory's films no better than assuming none. In–Zn and In–Ga–Zn oxides read 0.45 to 0.75, and no oxide of Hf or Zr could be checked. Other temperatures are nearly unchecked, and the cold values can be much lower still, as Si₃N₄'s was at 100 K.", "numerical_tests": "In tests on three to fourteen oxide cells each, other k-points, a higher cutoff or HSE06 moved the value at 300 K by under 2%. Twice the atoms moved Al₂O₃'s by 2%, and SiO₂'s by −1 ± 8%. VASP's force constants, with our own sum, agreed within 3% in two cells.", "cautions": ["Some of these results are doubtful; see the notes after them."], "at_300_k_w_per_m_k": 0.777, "its_standard_error_over_the_cells": 0.01, "by_cell_at_300_k_w_per_m_k": {"1": 0.812, "2": 0.738, "3": 0.807, "4": 0.767, "5": 0.77, "6": 0.767}, "thermal_diffusivity_at_300_k_mm2_per_s": 0.327, "by_temperature_w_per_m_k": {"100 K": 0.406, "150 K": 0.549, "200 K": 0.653, "250 K": 0.726, "300 K": 0.777, "400 K": 0.838, "500 K": 0.872, "600 K": 0.892}, "notes_on_the_results": {"cautions": ["In cell 3, some interpolated modes away from Γ are imaginary, and are left out."]}}, "minimum_thermal_conductivity": {"method": "Cahill and Pohl's formula, for comparison, with the speeds of sound from Voigt's averages of VASP's r²SCAN+rVV10 elastic constants. For those a learned potential proposed how the ions follow a strain.", "known_error": "For about 75 oxides and nitrides, the value at 300 K was a median 1.0 times the measured one, and 0.7 to 1.6 for eight in ten. Such cells' Young's moduli average about a fifth under the measured ones, so the speeds are probably a tenth low.", "longitudinal_and_transverse_speeds_km_per_s": [4.52, 2.39], "at_300_k_w_per_m_k": 0.83, "at_high_temperature_w_per_m_k": 0.9}, "thermodynamics": {"method": "Our harmonic sums over the same r²SCAN+rVV10 modes of our DFT code, at constant volume.", "known_error": "They weren't checked against measurements. They leave out anharmonicity, expansion, the glass transition and the configurational entropy.", "heat_capacity_j_per_g_k": {"100 K": 0.133, "150 K": 0.194, "200 K": 0.239, "250 K": 0.272, "300 K": 0.296, "400 K": 0.325, "500 K": 0.341, "600 K": 0.351}, "vibrational_entropy_at_300_k_j_per_k_and_mole_of_atoms": 22.2, "zero_point_energy_mev_per_atom": 62.0}, "vibrations": {"method": "Our sums over the same harmonic r²SCAN+rVV10 modes and Allen–Feldman diffusivities of our DFT code, with the cells pooled. A participation ratio is 1 where all atoms share a mode's energy equally.", "known_error": "They weren't checked against measurements. In four cells of various glasses, VASP's wavenumbers agreed within about 5 cm⁻¹ (root mean square). So small a cell describes the lowest band poorly, and overstates a localised mode's participation ratio.", "columns": ["per cent of the modes", "their mean diffusivity in mm²/s", "per cent of the conductivity at 300 K", "their mean participation ratio at Γ", "per cent of the infrared intensity at Γ, by the Born charges of every cell"], "by_wavenumber_per_cm": {"0 to 50": [2.4, 0.694, 6.5, 0.18, 0.3], "50 to 100": [9.8, 0.446, 16.8, 0.25, 1.1], "100 to 150": [11.2, 0.39, 16.5, 0.28, 2.6], "150 to 200": [9.6, 0.312, 11.0, 0.34, 5.2], "200 to 250": [8.4, 0.247, 7.3, 0.38, 8.3], "250 to 300": [7.5, 0.272, 6.9, 0.35, 12.6], "300 to 350": [7.1, 0.292, 6.6, 0.34, 18.9], "350 to 400": [7.1, 0.304, 6.4, 0.33, 15.2], "400 to 450": [7.1, 0.299, 5.9, 0.32, 10.6], "450 to 500": [6.8, 0.3, 5.2, 0.3, 8.3], "500 to 550": [6.3, 0.286, 4.2, 0.29, 6.0], "550 to 600": [5.3, 0.268, 3.0, 0.28, 4.6], "600 to 650": [3.3, 0.255, 1.6, 0.25, 2.8], "650 to 700": [3.0, 0.222, 1.2, 0.24, 1.1], "700 to 750": [3.0, 0.135, 0.6, 0.18, 1.1], "750 to 800": [1.9, 0.078, 0.2, 0.09, 1.0], "800 to 850": [0.2, 0.026, 0.0, 0.04, 0.2], "850 to 900": [0.1, 0.024, 0.0, 0.02, 0.1]}}, "dielectric_response": {"method": "Perturbation theory in r²SCAN+rVV10 by our DFT code, on a shifted 2×2×2 mesh, with the ions' part from the harmonic modes at Γ. One soft mode can dominate that part in a cell, so these are medians over every cell.", "known_error": "These weren't themselves checked against measurements. In 356 oxide cells both constants were a median 2% above those of a method in VASP, whose static constant erred by about 25% against measured oxides. That one was 1.6 to 1.8 times too high for five of nine films with much La or Zr, and only 0.4 to 0.6 of the four highest measured constants, those of Nb₂O₅, SrTa₂O₆, LaLuO₃ and a bismuth borate.", "electronic_dielectric_constant": 4.31, "static_dielectric_constant": 22.5, "mean_born_charges_e": {"Hf": 4.91, "La": 4.24, "O": -2.54, "Zr": 4.95}}, "notes_on_the_results": {"remarks": ["1 of the 6 melts showed Bragg peaks at first, and ended amorphous only when cooled again, faster."]}, "run_times": ["r²SCAN+rVV10 relaxation, perturbation theory with a field and Allen–Feldman sums in our DFT code, 6 runs (97 to 102 atoms): 662 to 884 s each on 16 vCPUs (AMD EPYC)."]}